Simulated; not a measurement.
{"formula": "Ba2Pt3Sn5", "space_group": "Ibam", "property": "relaxed structure and formation energy", "method": {"name": "r²SCAN", "program": "our DFT code", "known_error": "On alloys and other crystals with few anions or none in our tests, it missed measured formation enthalpies by 0.05 eV per atom and volumes by 1.5% on average. Its competing phases and elements may have used any of our builds. Put on one zero, their energies agreed within 0.13 meV per atom in nine of ten, but about one magnetic run in fifty ended in another state."}, "notes": ["A learned potential took the relaxation's first steps, and DFT finished it. No distortion of lower symmetry was looked for, except any that an order of spins or orbitals brings, so the crystal may be unstable against one.", "The values with spin–orbit coupling rest on a further run, with no atom moved. All the others leave it out. In our tests on six compounds, our DFT code and VASP differed by 0.01 eV per atom on average in the coupling's effect on the formation energy.", "The hull is built from a list of measured and predicted phases of these elements, in the same method. Most of those were relaxed by a learned potential and then loosely by DFT, which in a few left the potential's cell as it was.", "In our tests the cohesive energies of 22 transition metals missed by 0.4 eV per atom on average, and a compound carries its elements' errors in proportion.", "The states at the Fermi level are averaged over about 0.1 eV.", "A label such as Pt1 counts that element's sites, in the structure's order.", "The formation energy is relative to bcc Ba, fcc Pt and grey Sn.", "Our list of phases has no other structure of this formula, so none was compared.", "r²SCAN puts grey tin, the reference for Sn, about 0.1 eV per atom too far below white tin, the metal (against the real difference in Mehl et al., arXiv:2010.07168). So a metal's formation energy can be about 0.1 eV too high for each Sn atom, as our fit to measured intermetallics also finds, with a wide scatter. That changes its energy above the hull only where elemental Sn is a competing phase."], "values": {"formation_energy_eV_per_atom": -0.792, "energy_above_hull_meV_per_atom": 9, "cohesive_energy_eV_per_atom": 4.53, "band_gap_eV": 0.0, "states_at_fermi_level_per_eV_per_atom": 0.37, "unenhanced_sommerfeld_coefficient_mJ_per_K2_per_mol_of_atoms": 0.86, "density_g_per_cm3": 9.48, "volume_Å3_per_atom": 25.45, "magnetic_order": "none", "formation_energy_with_spin_orbit_eV_per_atom": -0.772, "band_gap_with_spin_orbit_eV": 0.0, "states_at_fermi_level_with_spin_orbit_per_eV_per_atom": 0.36, "dimensions_of_bonding": 3, "is_polar": false, "nearest_neighbours_Å": {"Pt–Sn": 2.7, "Ba–Sn": 3.4}, "neighbours": {"Ba": "10 Sn at 3.40 to 3.73 Å and 6 Pt at 3.59 to 3.78 Å [1 more Sn at 4.47 Å]", "Pt1": "6 Sn (4 at 2.71 and 2 at 3.35 Å), 2 Pt at 3.40 Å and 4 Ba at 3.77 Å", "Pt2": "5 Sn (1 at 2.70, 2 at 2.71 and 2 at 2.73 Å) and 4 Ba (1 at 3.59, 2 at 3.69 and 1 at 3.78 Å)", "Sn1": "4 Pt at 2.73 Å, 4 Sn (2 at 3.38 and 2 at 3.40 Å) and 4 Ba at 3.67 Å", "Sn2": "3 Pt (2 at 2.71 and 1 at 3.35 Å, the nearest two 104° apart), 5 Sn (2 at 3.06, 1 at 3.38 and 2 at 3.40 Å) and 4 Ba (2 at 3.58 and 2 at 3.66 Å)", "Sn3": "3 Pt (1 at 2.70 and 2 at 2.71 Å), 2 Sn at 3.06 Å and 4 Ba (1 at 3.40, 2 at 3.64 and 1 at 3.73 Å) [1 more Ba at 4.47 Å]"}, "lowest_mixture_of_other_formulas": [{"formula": "BaPtSn3", "space_group": "I4mm", "share_of_atoms": 0.5, "formation_energy_eV_per_atom": -0.734, "structure_is_from": "the Materials Project"}, {"formula": "BaPt2Sn2", "space_group": "P2_1/m", "share_of_atoms": 0.5, "formation_energy_eV_per_atom": -0.869, "structure_is_from": "OQMD"}], "energy_above_that_mixture_meV_per_atom": 9}, "structure": {"cell": {"a": 11.123, "b": 13.453, "c": 6.803}, "sites": [["Ba", "8j", 0.2443, 0.367, 0], ["Pt", "4a", 0, 0, 0.25], ["Pt", "8j", 0.1149, 0.6268, 0], ["Sn", "4b", 0.5, 0, 0.25], ["Sn", "8g", 0, 0.2489, 0.25], ["Sn", "8j", 0.1441, 0.1025, 0]], "relaxed_in": "r²SCAN", "before_relaxation": {"source": "a guess, made by putting other elements into a known structure and scaling its cell", "space_group": "Ibam", "cell": {"a": 11.42, "b": 13.58, "c": 6.814}, "sites": [["Ba", "8j", 0.2413, 0.3653, 0], ["Pt", "4a", 0, 0, 0.25], ["Pt", "8j", 0.1147, 0.6298, 0], ["Sn", "4b", 0.5, 0, 0.25], ["Sn", "8g", 0, 0.2424, 0.25], ["Sn", "8j", 0.1476, 0.1014, 0]]}}, "notes_on_the_results": {"notes": ["No lower state came from starting with parallel or opposed spins."]}, "run_times": {"relaxation_and_ground_state": ["The learned potential PET-MAD, first guess at the structure, which DFT may not use (20 atoms): 11 s on 4 vCPUs (Intel Xeon).", "Our DFT code, r²SCAN single point, 2 runs (20 atoms): 27 s (75 k-points, light settings) and 34 s (24 k-points, spin-polarised) on 4 vCPUs (Intel Xeon).", "Our DFT code, r²SCAN single point, 10 runs: from 15 s (20 atoms, 96 k-points, light settings) to 55 s (20 atoms, 75 k-points, spin-polarised, light settings) on 16 vCPUs (Intel Xeon), summing to 5.7 min.", "Our DFT code, r²SCAN relaxation (20 atoms, 96 k-points, 5 steps): 32 s on 16 vCPUs (Intel Xeon).", "Our DFT code, r²SCAN single point with band energies (20 atoms, 96 k-points, bands at 108 k-points): 67 s on 16 vCPUs (Intel Xeon).", "Our DFT code, r²SCAN single point with density of states (20 atoms, 45 k-points, 360-point k-mesh for the density of states): 38 s on 16 vCPUs (Intel Xeon).", "Our DFT code, r²SCAN+SOC single point with density of states (20 atoms, 45 k-points, 360-point k-mesh for the density of states): 59 s on 16 vCPUs (Intel Xeon).", "Together these used 2.5 vCPU-hours."]}}